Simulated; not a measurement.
{"formula": "Cu2GaSbS4", "space_group": "Pmn2_1", "property": "relaxed structure and formation energy", "method": {"name": "r²SCAN", "program": "dft", "known_error": "On compounds other than oxides and halides in our tests, it missed measured formation enthalpies by 0.06 eV per atom and volumes by 1.6% on average. Its competing phases and elements may have used any of our builds. Put on one zero, their energies agreed within 0.13 meV per atom in nine of ten, but about one magnetic run in fifty ended in another state."}, "notes": ["DFT took every step of the relaxation. No distortion of lower symmetry was looked for, except any that an order of spins or orbitals brings, so the crystal may be unstable against one.", "The values with spin–orbit coupling rest on a further run, with no atom moved. All the others leave it out.", "The hull is built from a list of measured and predicted phases of these elements, in the same method. Most of those were relaxed by a learned potential and then loosely by DFT, which in a few left the potential's cell as it was.", "In our tests the cohesive energies of 22 transition metals missed by 0.4 eV per atom on average, and a compound carries its elements' errors in proportion.", "A label such as S1 counts that element's sites, in the structure's order.", "Our list of phases has no other structure of this formula, so none was compared.", "r²SCAN puts Cu's and Ag's filled d levels too high, so such a compound's gap is typically 0.6 to 1.1 eV too narrow, and can close."], "caution": "Some of these results are doubtful; see the notes after them.", "structure": {"cell": {"a": 7.801, "b": 6.525, "c": 6.525}, "sites": [["Cu", "4b", 0.2479, 0.1736, 0], ["Ga", "2a", 0, 0.3195, 0.4976], ["Sb", "2a", 0, 0.6622, 0.9985], ["S", "2a", 0, 0.2931, 0.8517], ["S", "2a", 0, 0.6584, 0.4285], ["S", "4b", 0.2253, 0.1476, 0.3503]], "relaxed_in": "r²SCAN", "before_relaxation": {"source": "a calculated one from the Alexandria database", "space_group": "Pmn2_1", "cell": {"a": 7.947, "b": 6.611, "c": 6.483}, "sites": [["Cu", "4b", 0.2494, 0.1759, 0], ["Ga", "2a", 0, 0.3181, 0.499], ["Sb", "2a", 0, 0.6668, 0.9983], ["S", "2a", 0, 0.2947, 0.8589], ["S", "2a", 0, 0.6573, 0.4223], ["S", "4b", 0.2236, 0.1456, 0.3541]]}}, "values": {"formation_energy_eV_per_atom": -0.405, "energy_above_hull_meV_per_atom": 113, "cohesive_energy_eV_per_atom": 3.53, "band_gap_eV": 0.79, "gap_is_direct": false, "least_direct_gap_eV": 1.07, "density_g_per_cm3": 4.47, "volume_Å3_per_atom": 20.76, "magnetic_order": "none", "formation_energy_with_spin_orbit_eV_per_atom": -0.402, "band_gap_with_spin_orbit_eV": 0.75, "least_direct_gap_with_spin_orbit_eV": 1.02, "dimensions_of_bonding": 3, "is_polar": true, "nearest_neighbours_Å": {"Ga–S": 2.26, "Cu–S": 2.3, "Sb–S": 2.59}, "neighbours": {"Cu": "4 S (3 at 2.30 and 1 at 2.32 Å) [CuS₄ tetrahedron, angles 102 to 118°]", "Ga": "4 S (1 at 2.26, 2 at 2.30 and 1 at 2.32 Å) [GaS₄ tetrahedron, angles 100 to 113°]", "Sb": "4 S (1 at 2.59, 2 at 2.66 and 1 at 2.81 Å) [SbS₄ tetrahedron]", "S1": "2 Cu at 2.30 Å, 1 Ga at 2.32 Å and 1 Sb at 2.59 Å", "S2": "1 Ga at 2.26 Å, 2 Cu at 2.30 Å and 1 Sb at 2.81 Å", "S3": "1 Ga at 2.30 Å, 2 Cu at 2.30 and 2.32 Å and 1 Sb at 2.66 Å"}, "shortest_distances_of_other_pairs_Å": {"Cu–Sb": 3.73, "Cu–Ga": 3.77, "Cu–Cu": 3.87, "Ga–Sb": 3.9}, "lowest_mixture_of_other_formulas": [{"formula": "CuGaS2", "space_group": "I-42d", "share_of_atoms": 0.5, "formation_energy_eV_per_atom": -0.712, "structure_is_from": "the Materials Project"}, {"formula": "Cu9Sb4S12", "space_group": "R3", "share_of_atoms": 0.347, "formation_energy_eV_per_atom": -0.347, "structure_is_by_analogy": true}, {"formula": "Sb2S3", "space_group": "Pnma", "share_of_atoms": 0.139, "formation_energy_eV_per_atom": -0.304, "structure_is_from": "the Materials Project"}, {"formula": "Sb", "share_of_atoms": 0.014}], "energy_above_that_mixture_meV_per_atom": 113}, "notes_on_the_results": {"notes": ["Through its 4 S, Cu shares corners with 4 Cu (Cu–S–Cu 115 to 119°), 4 Ga and 4 Sb. Through its 4 S, Ga shares corners with 8 Cu and 4 Sb. Through its 4 S, Sb shares corners with 8 Cu and 4 Ga.", "Started from a learned potential's guess instead, DFT relaxes the crystal into another form, which isn't clearly lower.", "The formation energy is relative to fcc Cu, α-Ga, rhombohedral Sb and orthorhombic S₈.", "No moments survive from a start with parallel spins.", "The band gap is indirect, from Γ to a point near k = (0, 0, 0.48). The least direct gap lies at a point near k = (0, 0.06, 0.41). Here k is in the reciprocal axes of the conventional cell."]}, "run_times": {"relaxation_and_ground_state": ["The learned potential PET-MAD, first guess at the structure, which DFT may not use (16 atoms): 14 s on 4 vCPUs (AMD EPYC).", "r²SCAN single point, 7 runs (16 atoms): from 17 s (36 k-points) to 47 s (128 k-points) on 4 vCPUs, summing to 3.8 min.", "r²SCAN single point (16 atoms, 192 k-points): 14 s on 16 vCPUs (AMD EPYC).", "r²SCAN relaxation, 2 runs (16 atoms, 72 k-points, 8 steps): 23 to 30 s each on 16 vCPUs.", "r²SCAN relaxation (16 atoms, 36 k-points, 5 steps): 20 s on 4 vCPUs (AMD EPYC).", "r²SCAN single point with band energies, 2 runs (16 atoms, 72 k-points): 15 s (bands at 31 k-points) and 18 s (bands at 93 k-points) on 16 vCPUs (AMD EPYC).", "r²SCAN single point with band energies (16 atoms, 72 k-points, bands at 18 k-points): 34 s on 4 vCPUs (AMD EPYC).", "r²SCAN+SOC single point with band energies (16 atoms, 36 k-points, bands at 14 k-points): 21 s on 16 vCPUs (AMD EPYC).", "Together these used 52 vCPU-minutes."]}}